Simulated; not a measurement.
{"formula": "ZnScF5", "space_group": "C2/c", "property": "band gap", "method": {"name": "HSE06, without phonons or spin–orbit coupling, but for the values that name the coupling", "program": "dft"}, "caution": "The crystal's structure or ground state is in some doubt; see the notes after the results.", "structure": {"cell": {"a": 8.631, "b": 6.318, "c": 7.727, "beta": 117.02}, "sites": [["Zn", "4e", 0, 0.5181, 0.25], ["Sc", "4a", 0, 0, 0], ["F", "4e", 0, 0.8875, 0.25], ["F", "8f", 0.0319, 0.3033, 0.4527], ["F", "8f", 0.2448, 0.445, 0.8562]], "relaxed_in": "r²SCAN", "starting_structure": "a calculated one from the Alexandria database"}, "values": {"band_gap_eV": 8.0, "gap_type": "direct", "valence_top_at": "Γ", "conduction_bottom_at": "Γ", "least_direct_gap_eV": 8.0, "band_gap_with_spin_orbit_eV": 7.99}, "ground_state": {"method": "r²SCAN", "program": "dft", "energy_above_hull_meV_per_atom": 63, "band_gap_eV": 6.19, "magnetic_order": "none"}, "notes_on_the_results": {"notes": ["The gap with spin–orbit coupling is HSE06's, less the 0.01 eV that the coupling takes from the gap in r²SCAN on this structure.", "The remaining notes are on the crystal's structure and ground state.", "The crystal's relaxation moved far from the starting structure."], "on_the_method": {"known_error": "In our tests on 19 halides to which it gave over 6 eV, HSE06 was 2 eV narrower than the measured gap on average."}}, "run_times": {"this_property": ["HSE06 single point with band energies (14 atoms, 32 k-points, bands at 2 k-points): 15 s on 16 vCPUs (AMD EPYC).", "r²SCAN+SOC single point with band energies (14 atoms, 60 k-points, with a search for the band edges over many further k-points): 13 s on 16 vCPUs (AMD EPYC).", "Together these used 7.5 vCPU-minutes.", "Of these, the runs added for a study of the band edges with spin–orbit coupling (methods run: r²SCAN+SOC) used 3.5 vCPU-minutes.", "A calculation may also rest on runs that weren't added for it."]}}